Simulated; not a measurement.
{"formula": "La3MgAlS7", "space_group": "P6_3", "property": "band gap under pressure", "method": {"name": "r²SCAN, from cells of slightly less and more volume with the shape and atoms relaxed, at 0 K", "program": "dft", "known_error": "In our tests of r²SCAN on nine mostly stiff crystals without moments, the gap's dE/d ln V was on average 1.0 eV from the measured one and its dE/dP 7 meV per GPa, though a soft crystal's error per GPa can be many times that."}, "notes": ["The remaining notes are on the crystal's structure and ground state.", "The gap in r²SCAN is typically 20 to 30% too narrow, by our tests."], "structure": {"cell": {"a": 10.251, "c": 6.116}, "sites": [["La", "6c", 0.1396, 0.376, 0], ["Mg", "2a", 0, 0, 0.2909], ["Al", "2b", "1/3", "2/3", 0.4201], ["S", "2b", "1/3", "2/3", 0.7834], ["S", "6c", 0.0886, 0.234, 0.5473], ["S", "6c", 0.1031, 0.5833, 0.2743]], "relaxed_in": "r²SCAN", "starting_structure": "a calculated one from the Materials Project"}, "values": {"gap_slope_with_pressure_meV_per_GPa": -44.6, "gap_slope_with_log_volume_eV": 2.59, "least_direct_gap_slope_with_log_volume_eV": 2.02, "hydrostatic_bulk_modulus_GPa": 58.0}, "ground_state": {"method": "r²SCAN", "program": "dft", "energy_above_hull_meV_per_atom": 0, "band_gap_eV": 2.78, "magnetic_order": "none"}, "notes_on_the_results": {"notes": ["With 2% less and more volume (steps of 0.02 in ln V), and the shape and atoms relaxed, the pressure changes by +1.23 and −1.10 GPa, which is a bulk modulus of 58.0 GPa. Each 1% of volume changes a by 0.22% and c by 0.56%.", "The r²SCAN gap changes by −52 meV when squeezed and by +52 meV when stretched, so dE/d ln V is 2.59 eV and dE/dP is −44.6 meV per GPa.", "The least direct gap changes by −42 meV when squeezed and by +39 meV when stretched, so its dE/d ln V is 2.02 eV and its dE/dP is −34.9 meV per GPa."]}, "run_times": {"this_property": ["r²SCAN relaxation in a fixed cell, 7 runs (24 atoms, 96 k-points): from 16 s (1 step) to 59 s (5 steps) on 16 vCPUs (AMD EPYC), summing to 4.4 min.", "r²SCAN single point with band energies, 3 runs (24 atoms, 36 k-points, bands at 33 k-points): 22 to 26 s each on 16 vCPUs (AMD EPYC), summing to 72 s.", "Together these used 90 vCPU-minutes."]}}